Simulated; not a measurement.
{"subject": "A step of wet etching: the Si–H bond of Si(GeH₃)₃–H, attacked in water by H₂O₂ with NH₃, as an oxidant, with 3 further water molecules", "context": "The cluster is a free molecule that stands for one site of SiGe, with no lattice to hold it. The etchant is met in the SC-1 clean. Clusters and etchants are crossed systematically, so this needn't be a workable etch, and one step's rate isn't a film's etch rate.", "cluster_smiles": "[GeH3][Si:1]([GeH3])([GeH3])[H:2]", "etchant_smiles": "[OH:3][OH:4].N", "numbered_atoms": "1 is the centre, 2 leaves it, and 3 or an atom like it attacks, and parts from 4. Protons on N, O, S and halogens are free to move, so the names are of the starting forms.", "total_charge": 0, "method": {"search": "A learned potential (OrbMol-v2), with a correction for the solvent that we fitted to DFT, searched at random for the complexes, intermediates and saddles, with protons passing directly or by way of the other molecules. It kept only paths on which the named etchant breaks the named bond, though a water may bind the centre too, and which leave the cluster's other bonds whole. So an attack by another of the molecules, on another bond or on a capping group may be faster. Most of that search ran on a quicker network that we taught to copy the potential, which then refined the lowest. All structures are closed shells, so no path by way of radicals, or of the solid's own electrons and holes, was searched.", "structures_and_vibrations": "B3LYP-D4 in PySCF, in a C-PCM continuum of water with SMD's radii (but at least 2 Å for metals), then converged the lowest candidates, followed each saddle downhill to both its ends by relaxations in short steps, and gave the vibrations, by differences of its forces. Its basis is def2-SVP on H to F, and def2-TZVP on heavier atoms without the main groups' f functions, with diffuse functions on N, chalcogens and halogens. Every structure, vibration and energy here is from DFT or beyond. ", "energies": "Final energies are single points by PySCF, in the def2-TZVPD basis with density fitting, in SMD's continuum of water at 25 °C, with SMD18's radii for Br and I and at least 2 Å for each metal. Elements past Kr have def2's scalar-relativistic core potentials, and there is no other relativity, no spin–orbit coupling and no counterpoise correction. The second continuum is C-PCM, with 1.2 times the van der Waals radii (1.32 Å for H, and at least 2.4 Å for metals) and no surface tensions. The values in a vacuum are on the same structures. There most ions with two or more negative charges don't bind their last electrons, which only the basis holds in. CCSD(T) is a composite estimate of its basis limit in a vacuum, with ωB97M-V's solvation energy added: Hartree–Fock in quadruple zeta, MP2's correlation extrapolated from triple and quadruple zeta (both by PySCF), and Psi4's DLPNO-CCSD(T) less its local MP2 in triple zeta, with its normal cut-offs, but for a tight one on pairs and looser ones on triples. The bases are jun-cc-pV(n+d)Z for H, B to F and Al to Cl, cc-pwCVnZ for the d block, and aug-cc-pwCVnZ less its highest diffuse shell for the heavier p block, with core potentials from Cu on. The d block's outer cores and the heavier p block's d shells are correlated, and other cores are frozen. On 14 small reactions of ours, the local approximation was 0.014 eV (0.6% of their mean size) from canonical CCSD(T) on average, and at most 0.04 eV (3%), and bound every complex a little too weakly.", "charges_and_bond_orders": "Charges, Wiberg's bond orders (both in intrinsic atomic orbitals) and frontier levels are ωB97M-V's in SMD. Atoms are numbered by their lines in that point's own structure, and angles are in degrees.", "free_energies": "A free energy adds to each method's energy the zero-point and thermal terms of a rigid rotor and harmonic oscillator, with Grimme's free-rotor entropy for soft modes, at 1 mol/L. Each state is the lowest arrangement that was found for it, with no symmetry number or entropy of conformers, so values are for one bond. Changes of conformer and of hydrogen bonds, the moves of protons away from an intermediate's centre or within the reactants' and products' complexes, and a metal's uptake of water are all taken to be fast.", "barriers_and_rates": "The barrier is the largest rise in free energy along the path, from the separate reactants, their complex, or any intermediate that is reached before that rise's top. B3LYP-D4, with estimated thermal terms, judges which minima off the path are so reached. But where such a minimum seemed deep enough to raise the barrier, and its way in lay within about 30 kJ/mol of that top, ωB97M-V at 25 °C settles it for all methods. Every method's barrier is along the path that is lowest by ωB97M-V, which needn't be its own lowest. Rates are Eyring's, with no tunnelling or recrossing. The continuum is that of pure water at 25 °C at every temperature, which is a rough stand-in for a hot or concentrated bath, and its own entropy is counted in the energy. Bringing molecules together costs a gas's entropy here, so a barrier from the separate reactants probably grows too fast with temperature, by roughly 15 kJ/mol in 100 K, and these rates give no reliable activation energy."}, "known_errors": "These calculations missed their check against measurements, in every method. On 31 measured rates of molecules in water, ωB97M-V's barriers are 13 kJ/mol (17%) off on average, which is over a hundredfold in rate. It orders 49 of 53 clearly different pairs of molecules' rates rightly, but its differences are about as far off as the measured ones are large. Against 19 etch rates of Si, Ge and their compounds, each taken as one site's barrier, it's 27 kJ/mol (30%) off, and orders only 16 of 21 clear pairs rightly, so it doesn't predict selectivities. Its 22 activation energies are 30 kJ/mol (51%) too low on average. No molecule tested an oxidation, fluoride's attack on Si, or any bond of Si or Ge but Si–O, and nothing tested HfO₂, ZrO₂, a low-k film or any III–V compound but AlN. For Si–Si and Si–H bonds, ωB97M-V's barriers are 4 kJ/mol (5%) off on average against five etch rates of silicon, in baths with no oxidant. In our oxidations by peroxides, ωB97M-V is on average 14 kJ/mol (about 12% of the barrier) above CCSD(T) at 100 highest saddles whose O–O is over 1.7 Å, by up to 49, but on average level with it at 292 shorter ones. So a barrier with a long O–O is probably too high, and its choice between two mechanisms with unlike O–O lengths is unreliable. The products' complex is the lowest oxidised form that was found, which may lie further steps beyond the last saddle. In our own tests, three new searches in place of the one, with an earlier and less thorough way of following them up, moved 102 barriers by 4 kJ/mol (6%) on average, 13 of them by over 10, and by at most 26. Converging and vibrating the structures again in a triple-zeta basis on every atom moved 21 smaller cases' barriers by 1.2 kJ/mol (1.4%) on average, and by at most 4. The forces leave out the grid's response. Adding it, on a finer grid, moved 34 structures' free energies by 0.3 kJ/mol on average (0.4% of a typical barrier), and by at most 3.", "separate_reactants": {"about": "The zero of every level is the cluster alone at 1 mol/L, and the etchant together with its waters at 1 mol/L, each in the continuum. That leaves out the coming together of NH₃ and H₂O₂ from a dilute bath, whose free energy is +3 kJ/mol by ωB97M-V at 1 mol/L, from three waters round each.", "cluster": {"centre": "Si2", "centre's_charge": 0.14, "centre's_neighbours": [{"atoms": "Si2–H8", "group": "H, which leaves", "length_ang": 1.49, "bond_order": 0.96, "charge": -0.1}, {"atoms": "Si2–Ge1", "group": "GeH₃", "length_ang": 2.39, "bond_order": 0.99, "charge": 0.24, "angle_from_the_leaving_atom": 109}, {"atoms": "Si2–Ge3", "group": "GeH₃", "length_ang": 2.391, "bond_order": 0.99, "charge": 0.24, "angle_from_the_leaving_atom": 109}, {"atoms": "Si2–Ge4", "group": "GeH₃", "length_ang": 2.39, "bond_order": 0.99, "charge": 0.24, "angle_from_the_leaving_atom": 109}], "highest_filled_eV": -9.488, "lowest_empty_eV": 1.269}, "etchant_with_its_waters": {"molecules": "H₂O₂ + NH₃ + 3 H₂O", "highest_filled_eV": -10.094}}, "mechanism": "oxidation in several steps", "lowest_path_found": [{"point": "the reactants' complex", "molecules": "Ge₃SiH₁₀ + H₂O₂ + NH₃ + 3 H₂O", "free_energy_at_25_C_kJ_per_mol": {"ωB97M-V": 26.7, "PBE0-D3(BJ)": 25.5, "r²SCAN-D4": 27.6, "LC-ωPBE-D3(BJ)": 24.3, "ωB97M-V in C-PCM": 42.7}, "energy_without_thermal_terms_by_ωB97M-V_kJ_per_mol": -32.5, "centre": "Si2", "centre's_charge": 0.12, "centre's_neighbours": [{"atoms": "Si2–H5", "group": "H, which leaves", "length_ang": 1.485, "bond_order": 0.95, "charge": -0.1}, {"atoms": "Si2–Ge1", "group": "GeH₃", "length_ang": 2.389, "bond_order": 0.99, "charge": 0.25, "angle_from_the_leaving_atom": 108}, {"atoms": "Si2–Ge3", "group": "GeH₃", "length_ang": 2.39, "bond_order": 0.99, "charge": 0.24, "angle_from_the_leaving_atom": 109}, {"atoms": "Si2–Ge4", "group": "GeH₃", "length_ang": 2.39, "bond_order": 1.0, "charge": 0.24, "angle_from_the_leaving_atom": 110}]}, {"point": "saddle 1", "what": "Between the two ends of its descents, Si2–O7 forms.", "unstable_mode_per_cm": "82i", "that_mode_mostly_changes": ["Si2–O7"], "free_energy_at_25_C_kJ_per_mol": {"ωB97M-V": 65.6, "PBE0-D3(BJ)": 68.4, "r²SCAN-D4": 61.2, "LC-ωPBE-D3(BJ)": 71.6, "ωB97M-V in C-PCM": 71.1}, "energy_without_thermal_terms_by_ωB97M-V_kJ_per_mol": 0.8, "centre": "Si2", "centre's_charge": 0.29, "centre's_neighbours": [{"atoms": "Si2–H5", "group": "H, which leaves", "length_ang": 1.485, "bond_order": 0.93, "charge": -0.12}, {"atoms": "Si2–Ge1", "group": "GeH₃", "length_ang": 2.39, "bond_order": 0.98, "charge": 0.23, "angle_from_the_leaving_atom": 117}, {"atoms": "Si2–Ge3", "group": "GeH₃", "length_ang": 2.393, "bond_order": 0.96, "charge": 0.22, "angle_from_the_leaving_atom": 119}, {"atoms": "Si2–Ge4", "group": "GeH₃", "length_ang": 2.454, "bond_order": 0.87, "charge": 0.11, "angle_from_the_leaving_atom": 98}, {"atoms": "Si2–O7", "group": "O(O)", "length_ang": 2.301, "bond_order": 0.17, "charge": -0.53, "hydrogen_bonds_accepted": 2, "angle_from_the_leaving_atom": 80}]}, {"point": "intermediate 1", "what": "an adduct", "molecules": "Ge₃SiH₁₁O₂⁻ + NH₄⁺ + 3 H₂O", "free_energy_at_25_C_kJ_per_mol": {"ωB97M-V": 52.2, "PBE0-D3(BJ)": 54.7, "r²SCAN-D4": 45.8, "LC-ωPBE-D3(BJ)": 63.1, "ωB97M-V in C-PCM": 52.9}, "energy_without_thermal_terms_by_ωB97M-V_kJ_per_mol": -12.2, "centre": "Si2", "centre's_charge": 0.46, "centre's_neighbours": [{"atoms": "Si2–H5", "group": "H, which leaves", "length_ang": 1.492, "bond_order": 0.9, "charge": -0.15}, {"atoms": "Si2–Ge1", "group": "GeH₃", "length_ang": 2.409, "bond_order": 0.92, "charge": 0.17, "angle_from_the_leaving_atom": 123}, {"atoms": "Si2–Ge3", "group": "GeH₃", "length_ang": 2.396, "bond_order": 0.95, "charge": 0.18, "angle_from_the_leaving_atom": 118}, {"atoms": "Si2–Ge4", "group": "GeH₃", "length_ang": 2.568, "bond_order": 0.71, "charge": -0.01, "angle_from_the_leaving_atom": 88}, {"atoms": "Si2–O7", "group": "O(O)", "length_ang": 1.898, "bond_order": 0.37, "charge": -0.53, "hydrogen_bonds_accepted": 2, "angle_from_the_leaving_atom": 90}]}, {"point": "saddle 2", "what": "Between the two ends of its descents, H5–O7 forms, Si2–H5 breaks, O6–O7 breaks and H30 moves from N8 to O6.", "unstable_mode_per_cm": "680i", "that_mode_mostly_changes": ["H5–O7", "O6–O7"], "free_energy_at_25_C_kJ_per_mol": {"ωB97M-V": 121.5, "PBE0-D3(BJ)": 103.9, "r²SCAN-D4": 68.1, "LC-ωPBE-D3(BJ)": 145.4, "ωB97M-V in C-PCM": 125.6}, "energy_without_thermal_terms_by_ωB97M-V_kJ_per_mol": 66.1, "centre": "Si2", "centre's_charge": 0.51, "centre's_neighbours": [{"atoms": "Si2–H5", "group": "H, which leaves", "length_ang": 1.584, "bond_order": 0.59, "charge": -0.08}, {"atoms": "Si2–Ge1", "group": "GeH₃", "length_ang": 2.409, "bond_order": 0.92, "charge": 0.17, "angle_from_the_leaving_atom": 130}, {"atoms": "Si2–Ge3", "group": "GeH₃", "length_ang": 2.399, "bond_order": 0.94, "charge": 0.16, "angle_from_the_leaving_atom": 116}, {"atoms": "Si2–Ge4", "group": "GeH₃", "length_ang": 2.478, "bond_order": 0.81, "charge": 0.1, "angle_from_the_leaving_atom": 87}, {"atoms": "Si2–O7", "group": "O(O)", "length_ang": 1.777, "bond_order": 0.5, "charge": -0.58, "hydrogen_bonds_accepted": 1, "angle_from_the_leaving_atom": 60}], "other_changing_bonds": [{"atoms": "H5–O7", "length_ang": 1.688, "bond_order": 0.23}, {"atoms": "O6–O7", "length_ang": 1.738, "bond_order": 0.67}]}, {"point": "the products' complex", "molecules": "Ge₃SiH₉O⁻ + NH₄⁺ + 4 H₂O", "free_energy_at_25_C_kJ_per_mol": {"ωB97M-V": -378.4, "PBE0-D3(BJ)": -381.1, "r²SCAN-D4": -386.0, "LC-ωPBE-D3(BJ)": -381.3, "ωB97M-V in C-PCM": -378.3}, "energy_without_thermal_terms_by_ωB97M-V_kJ_per_mol": -443.8, "centre": "Si2", "centre's_charge": 0.69, "centre's_neighbours": [{"atoms": "Si2–H5", "group": "H(O), which leaves", "length_ang": 2.822, "bond_order": 0, "charge": 0.38}, {"atoms": "Si2–Ge1", "group": "GeH₃", "length_ang": 2.405, "bond_order": 0.92, "charge": 0.16}, {"atoms": "Si2–Ge3", "group": "GeH₃", "length_ang": 2.405, "bond_order": 0.92, "charge": 0.16}, {"atoms": "Si2–Ge4", "group": "GeH₃", "length_ang": 2.406, "bond_order": 0.92, "charge": 0.15}, {"atoms": "Si2–O6", "group": "O", "length_ang": 1.621, "bond_order": 0.89, "charge": -1.01, "hydrogen_bonds_accepted": 2}]}], "barrier": {"at_25_C_kJ_per_mol": {"ωB97M-V": 121.5, "PBE0-D3(BJ)": 103.9, "r²SCAN-D4": 68.1, "LC-ωPBE-D3(BJ)": 145.4, "ωB97M-V in C-PCM": 125.6}, "range_over_the_methods_kJ_per_mol": 77.3, "that_range_as_percent_of_ωB97M-V's_barrier": 64, "by_ωB97M-V_it_runs": "from the separate reactants to saddle 2", "its_parts_by_ωB97M-V_kJ_per_mol": {"energy_in_a_vacuum": 76.0, "the_continuum": -9.9, "zero_point_energy": -0.6, "thermal_enthalpy": 2.0, "minus_T_times_entropy": 53.9}, "the_same_rise_by_the_structures'_B3LYP-D4_kJ_per_mol": 111.0}, "rates": [{"celsius": 25, "barrier_by_ωB97M-V_kJ_per_mol": 121.5, "log10_of_the_rate_per_second_with_1_mol_per_L_of_etchant_with_its_parts_together": {"ωB97M-V": -8.5, "PBE0-D3(BJ)": -5.4, "r²SCAN-D4": 0.9, "LC-ωPBE-D3(BJ)": -12.7, "ωB97M-V in C-PCM": -9.2}}, {"celsius": 80, "barrier_by_ωB97M-V_kJ_per_mol": 131.6, "log10_of_the_rate_per_second_with_1_mol_per_L_of_etchant_with_its_parts_together": {"ωB97M-V": -6.6, "PBE0-D3(BJ)": -4.0, "r²SCAN-D4": 1.3, "LC-ωPBE-D3(BJ)": -10.1, "ωB97M-V in C-PCM": -7.2}}], "net_reaction": {"about": "That bond's reaction with the neutral reagent, between separate molecules in the continuum with no explicit water, each at 1 mol/L but for water, which is pure. The path's own products may differ from these, as by taking up water. Against eight measured equilibria, ωB97M-V's net reactions are 28 kJ/mol (109%) too favourable for the four in which HF replaces a borate's OH, and 6 (47%) off on average for the rest.", "smiles": "OO + [GeH3][SiH]([GeH3])[GeH3] >> O + O[Si]([GeH3])([GeH3])[GeH3]", "free_energy_at_25_C_kJ_per_mol": {"ωB97M-V": -396.9, "PBE0-D3(BJ)": -390.2, "r²SCAN-D4": -393.1, "LC-ωPBE-D3(BJ)": -397.0, "CCSD(T)": -407.9, "ωB97M-V in C-PCM": -394.5}, "energy_without_thermal_terms_by_ωB97M-V_kJ_per_mol": -412.3}, "other_saddles_or_held_points": {"about": "These are the structures' own B3LYP-D4 energies, with no thermal terms, above the reactants' complex. None is on the paths above.", "list": [{"between": ["the reactants' complex", "the products' complex"], "is_a_saddle": true, "energy_kJ_per_mol": 100.8, "changing_bonds_ang": ["Si–H 1.60", "Si–O 2.76", "H–O 1.29", "O–O 1.82"]}]}, "starts_in_the_search": 8432, "series": ["Si–H, with H or GeH₃ on the centre, in which what changes is the number of GeH₃ groups on the centre", "Si–H, with OH or GeH₃ on the centre, in which what changes is the number of GeH₃ groups on the centre", "Si–H, with F or GeH₃ on the centre, in which what changes is the number of GeH₃ groups on the centre", "Si–H, with SiH₃ or GeH₃ on the centre, in which what changes is the number of GeH₃ groups on the centre", "M–H with three M′H₃ groups, in which what changes is the elements M and M′", "Si(GeH₃)₃–H with each etchant"], "structures_ang": {"the separate cluster": ["Ge -1.909 -0.690 0.993", "Si -0.333 0.466 -0.381", "Ge 1.278 1.575 0.994", "Ge 0.770 -1.084 -1.828", "H -2.629 0.277 1.957", "H -1.181 -1.755 1.840", "H -2.979 -1.405 0.141", "H -1.051 1.481 -1.202", "H 0.602 2.580 1.951", "H 2.040 0.540 1.848", "H 2.310 2.343 0.141", "H 1.814 -0.373 -2.716", "H 1.503 -2.151 -0.988", "H -0.236 -1.806 -2.750"], "the reactants' complex": ["Ge -0.838 -2.554 2.281", "Si -0.992 -0.629 0.874", "Ge -2.134 1.156 1.980", "Ge -2.175 -1.176 -1.131", "H 0.384 -0.183 0.537", "O 2.676 0.947 -2.286", "O 1.328 0.449 -2.425", "N 1.622 -2.049 -1.588", "O -0.352 2.370 -1.424", "O 0.922 3.168 0.845", "O 2.886 1.338 0.372", "H -0.067 -3.688 1.572", "H -2.245 -3.080 2.633", "H -0.105 -2.229 3.600", "H -3.378 0.627 2.725", "H -1.213 1.848 3.009", "H -2.601 2.224 0.969", "H -3.636 -1.533 -0.786", "H -1.551 -2.385 -1.859", "H -2.197 0.018 -2.108", "H 2.755 1.117 -1.304", "H 1.411 -0.533 -2.103", "H 1.930 -2.075 -0.614", "H 0.753 -2.586 -1.638", "H 2.319 -2.562 -2.133", "H 0.207 1.628 -1.762", "H -1.246 2.002 -1.361", "H 0.403 2.970 1.640", "H 0.352 2.894 0.082", "H 2.598 0.509 0.786", "H 2.187 1.997 0.619"], "saddle 1": ["Ge 1.280 2.358 -1.206", "Si -0.057 0.551 -2.017", "Ge 0.816 -1.658 -1.729", "Ge 0.386 0.798 -4.418", "H -1.527 0.756 -2.051", "O -1.496 1.212 0.724", "O -0.549 0.233 0.208", "N -1.439 -2.017 1.363", "O 1.478 0.225 1.916", "O 0.068 -1.265 3.679", "O -2.075 0.592 3.423", "H 1.389 3.518 -2.225", "H 2.718 1.867 -0.925", "H 0.745 2.968 0.113", "H -0.236 -2.712 -2.150", "H 2.047 -1.860 -2.642", "H 1.249 -2.002 -0.287", "H -0.203 2.103 -5.032", "H -0.190 -0.345 -5.308", "H 1.898 0.843 -4.781", "H -0.971 2.034 0.747", "H -2.452 -2.001 1.514", "H -1.190 -2.857 0.832", "H -0.951 -2.018 2.278", "H -1.125 -1.135 0.832", "H 0.729 0.274 1.246", "H 1.623 1.140 2.200", "H 0.578 -1.647 4.408", "H 0.705 -0.729 3.136", "H -1.879 0.815 2.487", "H -1.371 -0.043 3.664"], "intermediate 1": ["Ge 0.442 -1.920 -1.283", "Si -0.484 0.281 -1.599", "Ge 1.011 2.152 -1.656", "Ge -0.292 0.011 -4.146", "H -1.944 0.532 -1.776", "O -1.432 1.507 0.728", "O -0.708 0.321 0.285", "N -1.895 -1.610 1.836", "O 0.425 2.615 2.450", "O 0.381 -1.974 3.477", "O 1.417 0.077 1.965", "H 0.584 -2.441 0.169", "H 1.855 -1.966 -1.915", "H -0.405 -2.969 -2.045", "H 1.377 2.781 -0.289", "H 2.347 1.726 -2.315", "H 0.457 3.301 -2.536", "H 1.097 -0.308 -4.800", "H -0.753 1.268 -4.967", "H -1.200 -1.115 -4.756", "H -0.772 1.954 1.319", "H -2.728 -1.246 2.309", "H -2.145 -2.460 1.320", "H -1.150 -1.828 2.537", "H -1.507 -0.888 1.169", "H 0.981 1.805 2.398", "H 0.925 3.286 1.958", "H 0.313 -1.686 4.399", "H 0.855 -1.243 3.010", "H 2.244 -0.079 1.484", "H 0.706 0.114 1.271"], "saddle 2": ["Ge 1.170 -2.863 -0.238", "Si 0.854 -0.942 1.180", "Ge 1.550 1.104 0.140", "Ge 2.888 -1.304 2.550", "H 0.063 -0.795 2.545", "O -1.741 -0.867 -0.358", "O -0.918 -0.813 1.172", "N -2.810 1.640 -0.704", "O -1.204 2.157 -3.011", "O -0.374 -0.438 -2.667", "O -1.680 1.804 1.933", "H -0.035 -3.265 -1.122", "H 2.370 -2.625 -1.187", "H 1.534 -4.115 0.601", "H 2.718 0.861 -0.846", "H 0.437 1.838 -0.639", "H 2.076 2.106 1.199", "H 4.210 -1.474 1.743", "H 3.160 -0.137 3.542", "H 2.796 -2.575 3.443", "H -2.128 -1.753 -0.268", "H -1.394 0.882 1.736", "H -2.468 2.068 0.176", "H -2.277 1.997 -1.526", "H -3.811 1.819 -0.821", "H -0.470 2.752 -2.799", "H -0.820 1.246 -2.938", "H -0.802 -0.657 -1.799", "H 0.576 -0.551 -2.513", "H -2.615 0.613 -0.614", "H -0.856 2.288 2.091"], "the products' complex": ["Ge -2.871 1.754 -0.919", "Si -1.383 -0.132 -1.031", "Ge -0.757 -0.404 -3.338", "Ge -2.650 -2.078 -0.402", "H 1.413 0.057 -0.694", "O -0.087 0.061 -0.076", "O 2.362 0.017 -1.025", "N 0.567 -1.524 1.956", "O 2.058 0.631 3.102", "O 3.987 0.201 1.157", "O 0.164 2.059 1.638", "H -3.438 1.966 0.506", "H -2.163 3.073 -1.316", "H -4.082 1.588 -1.867", "H 0.064 0.801 -3.859", "H 0.114 -1.665 -3.561", "H -1.992 -0.540 -4.259", "H -1.801 -3.370 -0.493", "H -3.891 -2.289 -1.301", "H -3.158 -1.986 1.058", "H -0.244 -1.857 2.486", "H 2.451 0.768 -1.630", "H 1.140 -0.880 2.545", "H 1.132 -2.328 1.668", "H 0.251 -0.959 1.098", "H 1.428 1.238 2.645", "H 2.801 0.529 2.461", "H 3.429 0.170 0.336", "H 4.607 0.932 1.014", "H 0.045 1.344 0.944", "H 0.506 2.826 1.157"]}, "run_times": ["search by a learned potential (OrbMol-v2) plus a model of solvation (31 atoms): 1,004 s on 32 vCPUs (AMD EPYC).", "convergence of saddles, with the descents to their ends, by B3LYP-D4 in C-PCM water, in PySCF, 3 runs (31 atoms): 707 to 1,600 s each on 16 vCPUs (AMD EPYC, Intel Xeon).", "relaxation of the lowest candidates by B3LYP-D4 in C-PCM water, in PySCF, 3 runs (31 atoms): 599 to 810 s each on 16 vCPUs (AMD EPYC).", "vibrations by B3LYP-D4 in C-PCM water, in PySCF, 5 runs (31 atoms): 879 to 1,374 s each on 32 vCPUs (AMD EPYC).", "def2-TZVPD single points in PySCF, in four functionals in SMD water, and in ωB97M-V also in C-PCM and a vacuum, 6 runs (31 atoms): 725 to 1,035 s each on 8 vCPUs (AMD EPYC, Intel Xeon).", "search by a learned potential (OrbMol-v2) plus a model of solvation, 3 runs (14 to 17 atoms): 23 to 508 s each on 16 vCPUs (AMD EPYC, Intel Xeon).", "relaxation of the lowest candidates by B3LYP-D4 in C-PCM water, in PySCF, 4 runs (3 to 17 atoms): 17 to 174 s each on 4 vCPUs (AMD EPYC).", "vibrations by B3LYP-D4 in C-PCM water, in PySCF, 3 runs (14 to 17 atoms): 131 to 199 s each on 16 vCPUs (AMD EPYC, Intel Xeon).", "search by a learned potential (OrbMol-v2) plus a model of solvation, 2 runs (3 to 4 atoms): 10 to 60 s each on 4 vCPUs (AMD EPYC).", "vibrations by B3LYP-D4 in C-PCM water, in PySCF, 2 runs (3 to 4 atoms): 7 to 13 s each on 4 vCPUs (AMD EPYC).", "relaxation of the lowest candidates by B3LYP-D4 in C-PCM water, in PySCF (15 atoms): 36 s on 8 vCPUs (AMD EPYC).", "def2-TZVPD single points in PySCF, in four functionals in SMD water, and in ωB97M-V also in C-PCM and a vacuum, 5 runs (3 to 17 atoms): 18 to 213 s each on 4 vCPUs (AMD EPYC)."]}